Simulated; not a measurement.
{"formula": "Sc2RhIn", "space_group": "P4/mmm", "property": "Bader charges", "method": {"name": "r²SCAN, with Bader's analysis of the density", "program": "our DFT code", "known_error": "In our tests on over 100 crystals, our DFT code's and VASP's mean charges of an element differed by 0.01 e in the median, and by about 0.3 e at most, in perchlorates, where our DFT code's match a calculation with all the electrons."}, "notes": ["A Bader charge is not an oxidation state: in a salt it's usually smaller, and in an alloy it also counts how the atoms share the space.", "Our own script averages the atoms' charges, and gives any maximum of the density on a bond between two like atoms of a non-metal or metalloid to those atoms.", "Electrons between the atoms, as in an electride, count as an atom's unless the density has a maximum there."], "values": {"mean_charges_e": {"Sc": 1.48, "Rh": -1.85, "In": -1.12}, "mean_basin_volumes_Å3": {"Sc": 11.7, "Rh": 25.3, "In": 29.8}}, "structure": {"cell": {"a": 3.208, "c": 7.611}, "sites": [["Sc", "2g", 0, 0, 0.2118], ["Rh", "1c", 0.5, 0.5, 0], ["In", "1d", 0.5, 0.5, 0.5]], "relaxed_in": "r²SCAN", "starting_structure": "a calculated one, made by putting other elements into a structure from the Materials Project or the Crystallography Open Database and relaxing it with the learned potential PET-OMat"}, "ground_state": {"method": "r²SCAN", "program": "our DFT code", "energy_above_hull_meV_per_atom": 30, "magnetic_order": "none"}, "run_times": {"this_property": ["Our DFT code, r²SCAN single point with Bader charges (4 atoms, 2,700 k-points): 16 s on 4 vCPUs (AMD EPYC)."]}}